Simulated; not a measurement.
{"formula": "Mn2GeTe2F2", "space_group": "P-4m2", "property": "electric field gradients and quadrupole couplings", "method": {"name": "r²SCAN", "program": "dft", "known_error": "In our tests on 74 crystals, none a known magnet or with a U, 83 quadrupole couplings lay typically 10% from the measured ones, but small ones can be far off, and in four salts with nearly degenerate d orbitals Fe's Mössbauer splittings were mostly 1.6 to 3 times too large."}, "notes": ["The gradients are for atoms at rest. Vzz is the tensor's principal value of largest size. A coupling is the size of eQVzz/h, for the isotope's tabulated quadrupole moment Q (Stone, IAEA, INDC(NDS)-0833, 2021). A site's number counts its element's sites in the structure's order.", "Spin–orbit coupling is left out, which can move the gradients at and beside Te. In our tests it moved some heavy elements' by next to nothing, and Bi's in Bi₂Se₃ by over half.", "The remaining notes are on the crystal's structure and ground state.", "With spin–orbit coupling a gap in r²SCAN is usually too narrow, so it needn't be nearer the real one than the gap without.", "r²SCAN can choose the wrong magnetic order, or give one to a crystal that really has none."], "caution": "The crystal's structure or ground state is in some doubt; see the notes after the results.", "values": {"sites": {"Mn": {"Vzz_1e21_V_per_m2": 1.39, "asymmetry": 0.22, "Vzz_axis": "along c", "isotope": "55Mn", "quadrupole_coupling_size_MHz": 11.1, "highest_NQR_line_MHz": 3.3}, "Ge": {"Vzz_1e21_V_per_m2": -2.23, "asymmetry": 0.01, "isotope": "73Ge", "quadrupole_coupling_size_MHz": 10.6, "highest_NQR_line_MHz": 1.76}, "Te": {"Vzz_1e21_V_per_m2": -21.9, "asymmetry": 0.76}, "F1": {"Vzz_1e21_V_per_m2": -0.9, "asymmetry": 0.0}, "F2": {"Vzz_1e21_V_per_m2": -0.83, "asymmetry": 0.18}}}, "structure": {"cell": {"a": 3.82, "c": 9.707}, "sites": [["Mn", "2g", 0, 0.5, 0.3731], ["Ge", "1a", 0, 0, 0], ["Te", "2g", 0, 0.5, 0.7846], ["F", "1c", 0.5, 0.5, 0.5], ["F", "1d", 0, 0, 0.5]], "relaxed_in": "r²SCAN", "starting_structure": "a calculated one from the Open Quantum Materials Database"}, "ground_state": {"method": "r²SCAN", "program": "dft", "energy_above_hull_meV_per_atom": 260, "magnetic_order": "antiferromagnetic"}, "notes_on_the_results": {"notes": ["By Löwdin's projections, Mn's d orbitals hold 5.28 electrons, and dxy + dx²−y² − (dxz + dyz)/2 − dz² is +0.03, with z along the axis of Vzz. These counts move charge from anions to cations, so they compare only between sites with like neighbours, and to about 0.03 electron. A positive imbalance makes Vzz more positive, but uneven p orbitals, which aren't counted, often outweigh it.", "The gradients are those of the magnetic state, whose order, uneven filling of the orbitals or slight distortion can give a site a gradient or an asymmetry that the structure's symmetry forbids. Where it makes a site's atoms differ, the largest is given. Vzz runs from −0.90 to −0.81 at F1. An NQR line leaves out the hyperfine field of that order, which would split it.", "The remaining notes are on the crystal's structure and ground state.", "The ground state's band edges weren't searched for again with spin–orbit coupling, so its gap with that may be too wide.", "Without a U, the gap in r²SCAN of a compound with moments on an open d shell can be several times too narrow."]}, "run_times": {"this_property": ["r²SCAN single point with electric field gradients (28 atoms, 150 k-points, spin-polarised): 65 s on 16 vCPUs (AMD EPYC).", "r²SCAN single point (28 atoms, 150 k-points, spin-polarised): 76 s on 16 vCPUs (AMD EPYC).", "Together these used 38 vCPU-minutes."]}}